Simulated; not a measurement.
{"title": "Selective deposition: a molecule's loss from a full layer of Si(nPr)Cl₃ [trichloro(propyl)silane] on amorphous Si₃N₄ with 4.3 NH₂ and 4.3 NH per nm², by heat", "notation": "A star marks what is bound to the surface. Where an atom or a bond is called the face's, it may be the layer's.", "scope": "Only a few sorts of loss were searched, and “the by-product” is whatever leaves the layer. The molecule's going back as it came isn't among them. A step that takes a proton of the face's was tried only for a molecule with one nearby. No other isomer of what leaves was searched.", "series": [{"series": "Selective deposition: a molecule's loss from a layer of Si(nPr)Cl₃ [trichloro(propyl)silane] on each surface, by heat", "what_changes": "the surface"}, {"series": "Selective deposition: a molecule's loss from a layer of each inhibitor on amorphous Si₃N₄ with 4.3 NH₂ and 4.3 NH per nm², by heat", "what_changes": "the inhibitor"}], "method": {"slab": "The slab was cut from a glass that learned NEP potentials quenched from the melt, and that r²SCAN+rVV10 relaxed to zero stress. Its lower part is held, and the cut bonds there are capped with H. The learned PET-MAD-S 1.6 annealed both the glass and the slab's top, and r²SCAN+rVV10 then chose among several forms. It carries a layer of SiC₃H₇Cl₂ from Si(nPr)Cl₃, held by Si–N bonds, in place of some of the face's H (Si(nPr)Cl₃ + H* → SiC₃H₇Cl₂* + HCl), with 3 in the cell, or 2.6 per nm². Learned potentials proposed that packing, and it's full by our own criterion. For each sort of loss up to three molecules were tried, from the half that the potential finds better held (or the nearest pairs, for a disulfide), and the easiest is given. A weaker one may go sooner, and the last ones later. For this record DFT relaxed all but the 39 held atoms of the slab's 141 (Si₃₄C₉H₄₆N₄₆Cl₆), in a periodic cell of 10.73 by 10.87 Å at 87° (1.16 nm²) that is 30 Å high.", "dft": "Plane-wave PAW DFT, with a cutoff of 510 eV (around which the plane waves fade out), the Γ point alone, Gaussian smearing of 0.01 eV and a dipole correction. Each gas is one molecule in a box, at the same cutoff. Structures were converged on r²SCAN+rVV10's own forces, to 0.03 eV/Å unless a doubt says otherwise, by our optimiser, in which a learned potential only chooses the next point. Each energy is then a single point with a search for lower electronic states, magnetic ones included. The values in HSE06-D3(BJ), optB88-vdW, rev-vdW-DF2 and ωB97M-V are such single points on r²SCAN+rVV10's structures, and not those methods' own minima or saddles.", "search_for_reactions": "The sorts of reaction were chosen by rule, from the molecule's groups and the face's sites. Each was searched with the potential PET-MAD (PET-MAD-S 1.6, learned from r²SCAN without spin), with D3(BJ) added, from many conformers at a few sites of each kind, by climbing from half-made bonds and by driving them. DFT followed the likeliest paths of the likeliest sorts, going by their tops and by how firmly their products are held. A product is its own path's, and a lower one may lie at another site. A saddle has a negative curvature in DFT, and was followed down on both sides. No barrier was searched for between the layer and a path's own start. A lower path, or another reaction altogether, may exist.", "states": "All of these are r²SCAN+rVV10's, unless a key names another method. An atom's number is its place in the cell, and a bonded neighbour is any atom within about 1.3 times the sum of the covalent radii, which at a saddle can be a mere contact. Energies count from the surface before the step, with any arriving gas far away. An imaginary wavenumber is from DFT's curvature along a direction that the optimiser's model gave, so its size is a lower limit. A slab's gap and edges are those of the whole thin slab at its k-points, surface states and underside included, so they aren't the material's own. Where a molecule has no bound empty level, its LUMO is a state of its box. The dipole is the whole cell's, and is positive where its positive end is on top. Lists of vibrations hold the other atoms still, and so can give a smaller imaginary one. Positions are those of the molecule and the atoms that hold it, with the vacuum along +z."}, "known_errors": ["This method's transition states missed our check against measurements: r²SCAN+rVV10 put 18 of 19, mostly of small molecules on silicon and metals, lower against the gas than experiments do, and was off by 0.38 eV on average (76% of their mean size, or 3.7 decades in a rate at 250 °C), and rev-vdW-DF2 by 0.30 eV (59%). A second check judged r²SCAN+rVV10's mean errors by pass marks that we fixed beforehand. Its measurements are mostly of small molecules, and its desorptions mostly of weakly bound ones, near 200 K. The 55 free-energy barriers to desorption from metals were 22% off, mostly too high, which passes, but is no better than guessing one value for all (rev-vdW-DF2 was 30% off, mostly too low, and misses). Without Au and Ag r²SCAN+rVV10's error is 32%, which would miss. The 31 on bare oxides and graphite were 18% off, which passes (rev-vdW-DF2 was 29% off, and misses). The 20 prefactors of desorption were 1.5 decades off, mostly too high, which only just passes, but is no better than guessing one value for all. The 16 free-energy barriers to a first reaction on metals were 26% off, mostly too low, which misses (rev-vdW-DF2 was 26% off, mostly too low, and misses). The 14 free-energy barriers to a layer's decomposition on metals were 51% off, mostly too high, which misses, and is no better than guessing one value for all (rev-vdW-DF2 was 50% off, and misses). The worst was four times too high, in a perfect layer that left its fragments no free site, and 3 more layers gave no value. The 10 chances that a precursor reacts at a collision were 4.2 decades off, too high in 8, which misses, and is no better than guessing one value for all (rev-vdW-DF2 was 4.0 decades off, too high in 8, and misses). About half of those references are our estimates from the dose that saturates a face, whereas the calculation is for its best site. The 12 chances that H₂ or CH₄ reacts at a collision with a metal were 1.6 decades off, too high in 12, which passes (rev-vdW-DF2 was 1.0 decades off, too high in 10, and passes). The 43 full layers' densities were 27% off, which misses. On metals the outcome was right for 42 of 43 molecules that react on heating, and 18 of 27 that leave whole, which misses. Another 5 of its slowest cases hadn't ended. No rate was checked for a precursor of Mo, Ru or Hf, on a native oxide, or for any precursor on a layer.", "Outside the rates, energies are electronic ones, extrapolated to no smearing, with no zero-point, thermal or entropy terms and no spin–orbit coupling. They hold for this slab and coverage, and the slab's size wasn't varied for this case.", "The layer is one small, perfect patch, and its neighbours' rearranging adds noise to every energy. A molecule beside a gap, a step or an earlier loss may go much sooner. One that has made further bonds to the face or to its neighbours, which this layer leaves out, may go much later.", "These are calculated steps on ideal slabs, and no forecast of whether or where a film grows, even where the methods agree. A rule that we built on such steps called 22 of 50 published cases of selective deposition rightly (44%), where always saying “no selectivity” gets 25.", "The Si₃N₄ slab isn't in its lowest form. The values here count from the slab as it was prepared, unless they say otherwise."], "doubts": ["This is one patch of 1.2 nm² of one glass, whose sites differ from each other and from other patches'. Its top has tetrahedra that share an edge, which may be unusually reactive.", "Some of these results are doubtful; see the notes after them."], "reactions": [{"sort": "leaving with a proton of the face's", "equation": "C₃H₈Cl₂NSi* + H* → C₃H₉Cl₂NSi", "reacting_bonds": {"where_the_path's_search_began": "with the proton of an NH bonded to two Si, for the first molecule that was tried", "bonds_to_form": ["H87–N93"], "bonds_to_break": ["N68–H87", "N93–Si62"]}, "outcome": "Two saddles were found on the path.", "doubts": ["Some of these results are doubtful; see the notes after them."], "values": [{"quantity": "energy of the highest saddle, from the surface before it", "eV": {"r²SCAN+rVV10": 2.75, "HSE06-D3(BJ)": 2.74, "optB88-vdW": 2.65, "rev-vdW-DF2": 2.57, "ωB97M-V": 2.85}, "agreement": "The slab's 5 methods with dispersion agree on the sign, and span 0.28 eV, or 10% of r²SCAN+rVV10's value."}, {"quantity": "reaction energy with all the products on the surface, from the surface before it", "eV": {"r²SCAN+rVV10": 2.23, "HSE06-D3(BJ)": 2.31, "optB88-vdW": 2.02, "rev-vdW-DF2": 1.96, "ωB97M-V": 2.41}, "agreement": "The slab's 5 methods with dispersion agree on the sign, and span 0.45 eV, or 20% of r²SCAN+rVV10's value."}, {"quantity": "reaction energy with the by-product in the gas, from the surface before it", "eV": {"r²SCAN+rVV10": 3.14, "HSE06-D3(BJ)": 3.37, "optB88-vdW": 3.2, "rev-vdW-DF2": 2.82, "ωB97M-V": 3.46}, "agreement": "The slab's 5 methods with dispersion agree on the sign, and span 0.64 eV, or 20% of r²SCAN+rVV10's value."}, {"quantity": "desorption energy of the by-product, which includes the surface's relaxation afterwards, with no barrier searched for", "eV": {"r²SCAN+rVV10": 0.91, "HSE06-D3(BJ)": 1.06, "optB88-vdW": 1.18, "rev-vdW-DF2": 0.86, "ωB97M-V": 1.05}, "agreement": "The slab's 5 methods with dispersion agree on the sign, and span 0.32 eV, or 35% of r²SCAN+rVV10's value."}], "states": [{"state": "the path's start", "is": "a minimum", "energy_eV": 0.16, "lengths_Å": {"H87–N93": 3.06, "N68–H87": 1.01, "N93–Si62": 1.74}}, {"state": "saddle 1", "is": "a saddle", "energy_eV": 2.58, "lengths_Å": {"H87–N93": 1.23, "N68–H87": 1.46, "N93–Si62": 1.87}, "angles_deg": {"N68–H87–N93": 130, "Si62–N93–H87": 70}, "imaginary_wavenumber_per_cm": 1214, "bonded_neighbours_Å": {"Si62": "N68 1.68, N56 1.77, N48 1.85, N93 1.87, H87 1.85", "N68": "Si46 1.67, Si62 1.68", "H87": "N93 1.23, Si62 1.85", "N93": "H94 1.04, H87 1.23, Si116 1.73, Si62 1.87"}, "bader_charges_e": {"Si62": 3.13, "N68": -2.21, "H87": 0.49, "N93": -1.91}, "gap_eV": {"r²SCAN+rVV10": 3.71, "HSE06-D3(BJ)": 4.62}, "dipole_e_Å": 0.24}, {"state": "intermediate 1", "is": "a minimum", "energy_eV": 2.41, "lengths_Å": {"H87–N93": 1.04, "N68–H87": 2.04, "N93–Si62": 1.94}}, {"state": "saddle 2", "is": "a saddle", "energy_eV": 2.75, "lengths_Å": {"H87–N93": 1.03, "N68–H87": 1.98, "N93–Si62": 2.57}, "angles_deg": {"N68–H87–N93": 135, "Si62–N93–H87": 65}, "imaginary_wavenumber_per_cm": 154, "bonded_neighbours_Å": {"Si62": "N68 1.65, N56 1.75, N48 1.81, Si46 2.49", "N68": "Si62 1.65, Si46 1.67", "H87": "N93 1.03", "N93": "H94 1.02, H87 1.03, Si116 1.72"}, "bader_charges_e": {"Si62": 3.05, "N68": -2.28, "H87": 0.44, "N93": -1.65}, "gap_eV": {"r²SCAN+rVV10": 3.67, "HSE06-D3(BJ)": 4.58}, "dipole_e_Å": 0.1}, {"state": "the path's end", "is": "a minimum", "energy_eV": 2.23, "lengths_Å": {"H87–N93": 1.02, "N68–H87": 3.16, "N93–Si62": 3.6}, "bonded_neighbours_Å": {"Si62": "N68 1.67, N56 1.80, N38 1.81, N48 1.84, Si46 2.50", "N68": "Si46 1.62, Si62 1.67", "H87": "N93 1.02", "N93": "H94 1.01, H87 1.02, Si116 1.70"}, "bader_charges_e": {"Si62": 3.16, "N68": -2.25, "H87": 0.43, "N93": -1.63}, "gap_eV": {"r²SCAN+rVV10": 3.76, "HSE06-D3(BJ)": 4.64}, "dipole_e_Å": -0.16, "other_bonds_since_the_reactants": "N38–Si62 formed, and N38–Si46 parted"}, {"state": "the surface after the step", "is": "a minimum", "bonded_neighbours_Å": {"Si62": "N68 1.67, N56 1.79, N38 1.82, N48 1.84, Si46 2.50", "N68": "Si46 1.62, Si62 1.67"}, "bader_charges_e": {"Si62": 3.15, "N68": -2.25}, "gap_eV": {"r²SCAN+rVV10": 3.74, "HSE06-D3(BJ)": 4.62}, "band_edges_from_the_vacuum_eV": {"r²SCAN+rVV10": {"highest_filled": -5.37, "lowest_empty": -1.64}, "HSE06-D3(BJ)": {"highest_filled": -6.01, "lowest_empty": -1.4}}, "dipole_e_Å": -0.08, "other_bonds_since_the_reactants": "N38–Si62 formed, and N38–Si46 parted"}, {"state": "the leaving gas", "is": "a molecule of SiC₃H₉NCl₂", "lengths_Å": {"H87–N93": 1.01}, "bonded_neighbours_Å": {"H87": "N93 1.01", "N93": "H87 1.01, H94 1.01, Si116 1.70"}, "bader_charges_e": {"H87": 0.4, "N93": -1.57}, "homo_lumo_gap_eV": {"r²SCAN+rVV10": 6.53, "HSE06-D3(BJ)": 6.96}}], "vibrations_at_its_top": {"method": "r²SCAN+rVV10, harmonic, with imaginary wavenumbers written as negative", "moving_atoms": "C3H11Cl2N3Si3", "zero_point_energy_less_the_reactants_eV": -0.02, "wavenumbers_per_cm": [3561, 3482, 3449, 3222, 3095, 3091, 3061, 3043, 3017, 3014, 2988, 1611, 1548, 1497, 1492, 1481, 1427, 1397, 1356, 1329, 1236, 1222, 1081, 1046, 1039, 1037, 1005, 938, 909, 901, 886, 831, 803, 750, 727, 689, 674, 614, 583, 546, 532, 521, 488, 432, 395, 381, 358, 337, 308, 307, 291, 267, 253, 216, 199, 186, 143, 102, 99, 89, 79, 76, 59, 48, 29, -115]}, "positions_Å": {"saddle 2": "Si46 7.92 -0.61 11.58; N48 7.74 2.40 11.41; N56 4.71 1.22 12.18; Si62 6.46 1.34 12.12; N68 7.32 0.19 12.92; H87 6.97 1.46 14.39; N93 6.35 2.27 14.51; H94 6.92 3.12 14.52; Si116 5.41 1.99 15.93; C117 6.27 2.02 20.08; C118 5.44 2.05 18.80; C119 6.32 2.09 17.54; H120 6.91 2.90 20.15; H121 6.91 1.13 20.10; H122 5.63 1.99 20.96; H123 4.79 1.17 18.76; H124 4.79 2.92 18.80; H125 7.03 1.25 17.55; H126 6.93 3.00 17.54; Cl127 3.79 3.24 15.99; Cl128 4.72 0.07 15.73", "the surface after the step": "N38 6.42 -0.19 10.31; Si46 8.20 -0.81 11.90; N48 7.76 2.23 11.28; N56 4.75 1.16 12.14; Si62 6.47 0.98 11.70; N68 7.24 0.07 12.87"}, "notes_on_the_results": {"doubts": ["By the path's end, N38–Si46 parted too. The energies include that."]}}, {"sort": "loss of its tail with a proton of the face's", "equation": "C₃H₇Cl₂Si* + H* → C₃H₈ + Cl₂Si*", "reacting_bonds": {"where_the_path's_search_began": "with the proton of an NH₂ bonded to one Si, for the second molecule that was tried", "bonds_to_form": ["H102–C106"], "bonds_to_break": ["Si103–C106", "N100–H102"], "pairs_that_the_search_drew_together": ["Si103–N100"]}, "outcome": "One saddle was found on the path.", "values": [{"quantity": "energy of the highest saddle, from the surface before it", "eV": {"r²SCAN+rVV10": 3.31, "HSE06-D3(BJ)": 3.32, "optB88-vdW": 3.29, "rev-vdW-DF2": 3.16, "ωB97M-V": 3.52}, "agreement": "The slab's 5 methods with dispersion agree on the sign, and span 0.36 eV, or 11% of r²SCAN+rVV10's value."}, {"quantity": "reaction energy with all the products on the surface, from the surface before it", "eV": {"r²SCAN+rVV10": 0.54, "HSE06-D3(BJ)": 0.53, "optB88-vdW": 0.58, "rev-vdW-DF2": 0.49, "ωB97M-V": 0.58}, "agreement": "The slab's 5 methods with dispersion agree on the sign, and span 0.09 eV, or 17% of r²SCAN+rVV10's value."}, {"quantity": "reaction energy with the by-product in the gas, from the surface before it", "eV": {"r²SCAN+rVV10": 0.63, "HSE06-D3(BJ)": 0.64, "optB88-vdW": 0.72, "rev-vdW-DF2": 0.55, "ωB97M-V": 0.69}, "agreement": "The slab's 5 methods with dispersion agree on the sign, and span 0.17 eV, or 27% of r²SCAN+rVV10's value."}, {"quantity": "desorption energy of the by-product, which includes the surface's relaxation afterwards, with no barrier searched for", "eV": {"r²SCAN+rVV10": 0.09, "HSE06-D3(BJ)": 0.11, "optB88-vdW": 0.15, "rev-vdW-DF2": 0.06, "ωB97M-V": 0.11}, "agreement": "The slab's 5 methods with dispersion agree on the sign, and span 0.09 eV, about a value near zero."}], "states": [{"state": "the saddle", "is": "a saddle", "energy_eV": 3.31, "lengths_Å": {"H102–C106": 1.26, "Si103–C106": 2.22, "N100–H102": 1.47, "Si103–N100": 1.98}, "angles_deg": {"Si103–C106–H102": 54, "N100–H102–C106": 166}, "imaginary_wavenumber_per_cm": 954, "bonded_neighbours_Å": {"N100": "H101 1.01, Si71 1.75, Si103 1.98", "H102": "C106 1.26, Si103 1.78", "Si103": "N72 1.69, N100 1.98, H102 1.78, Cl114 2.14, Cl115 2.20, C106 2.22", "C106": "H112 1.09, H113 1.10, H102 1.26, C105 1.52, Si103 2.22"}, "bader_charges_e": {"N100": -1.83, "H102": 0.3, "Si103": 3.01, "C106": -0.55}, "gap_eV": {"r²SCAN+rVV10": 3.63, "HSE06-D3(BJ)": 4.54}, "dipole_e_Å": -0.03}, {"state": "the path's end", "is": "a minimum", "energy_eV": 0.54, "lengths_Å": {"H102–C106": 1.09, "Si103–C106": 5.54, "N100–H102": 5.04, "Si103–N100": 1.74}, "bonded_neighbours_Å": {"N100": "H101 1.01, Si71 1.74, Si103 1.74", "H102": "C106 1.09", "Si103": "N72 1.70, N100 1.74, Cl115 2.05, Cl114 2.09", "C106": "H102 1.09, H112 1.09, H113 1.09, C105 1.52"}, "bader_charges_e": {"N100": -1.97, "H102": -0.01, "Si103": 3.12, "C106": 0.04}, "gap_eV": {"r²SCAN+rVV10": 4.03, "HSE06-D3(BJ)": 4.94}, "dipole_e_Å": -0.21}, {"state": "the surface after the step", "is": "a minimum", "lengths_Å": {"Si103–N100": 1.74}, "bonded_neighbours_Å": {"N100": "H101 1.01, Si71 1.74, Si103 1.74", "Si103": "N72 1.70, N100 1.74, Cl115 2.06, Cl114 2.08"}, "bader_charges_e": {"N100": -1.97, "Si103": 3.12}, "gap_eV": {"r²SCAN+rVV10": 4.03, "HSE06-D3(BJ)": 4.95}, "band_edges_from_the_vacuum_eV": {"r²SCAN+rVV10": {"highest_filled": -5.56, "lowest_empty": -1.52}, "HSE06-D3(BJ)": {"highest_filled": -6.2, "lowest_empty": -1.26}}, "dipole_e_Å": -0.21}]}], "rates": {"about": "Rates are by transition-state theory, from each named method's energies on r²SCAN+rVV10's structures, with a value for each temperature. The spread is the range of the methods' logarithms. rev-vdW-DF2 and optB88-vdW are close kin, so their agreement shows little. Gases are ideal, with their translation, rigid rotation, symmetry number and spin. Calculated vibrations are r²SCAN+rVV10's harmonic ones, of the whole molecule and of the surface's light atoms that it engages. A small imaginary one counts as real, and any under 50 cm⁻¹ is raised to that. Estimated vibrations come from a rule of ours, which turns a gas's rigid motions into soft vibrations and is fitted to calculated ones, so their prefactors are only typical ones. On 919 calculated states, most of them outside that fit, it misses the free energy's thermal part by 12% on average (about 13-fold in a rate at 280 °C), and by far more with bulky ligands, so it's shifted to match a like calculated state where there is one. Every site is taken to cover 0.2 nm², to match the calculated one, to ignore its neighbours and to trap each molecule that strikes it while it's empty. Desorption follows from that by detailed balance. “At once” marks a constant over kT/h, about 10¹³ s⁻¹, where this theory fails and no spread is given. A reaction's rate is how fast an unreacted site is converted for good, if that were its only reaction. A layer's group that leaves as a molecule counts as lost only once it's in the gas. Tunnelling, other conformers and a weakly bound molecule's free gliding are left out, so the spread isn't the whole error. These are single steps on an ideal face, and not rates of growth.", "celsius": [150, 250, 350, 450], "reactions": [{"equation": "C₃H₈Cl₂NSi* + H* → C₃H₉Cl₂NSi", "vibrations": "calculated", "over_its_transition_state": {"log10_prefactor_per_second_at_250_C": 13.5, "arrhenius_activation_energy_eV_at_250_C": {"r²SCAN+rVV10": 2.75, "rev-vdW-DF2": 2.58, "optB88-vdW": 2.66, "HSE06-D3(BJ)": 2.74, "ωB97M-V": 2.85}, "log10_rate_constant_per_second": {"r²SCAN+rVV10": [-19.3, -13.1, -8.8, -5.7], "rev-vdW-DF2": [-17.2, -11.4, -7.4, -4.5], "optB88-vdW": [-18.2, -12.2, -8.0, -5.1], "HSE06-D3(BJ)": [-19.2, -13.0, -8.7, -5.7], "ωB97M-V": [-20.5, -14.0, -9.6, -6.4], "spread": [3.3, 2.6, 2.2, 1.9]}}, "log10_reverse_rate_constant_per_second": {"r²SCAN+rVV10": [6.1, 7.2, 8.0, 8.6], "rev-vdW-DF2": [4.9, 6.3, 7.2, 7.9], "optB88-vdW": [4.7, 6.1, 7.1, 7.8], "HSE06-D3(BJ)": [7.1, 8.1, 8.7, 9.2], "ωB97M-V": [7.0, 8.0, 8.6, 9.1], "spread": [2.4, 2.0, 1.6, 1.4]}, "desorption_of_its_by_product": {"log10_prefactor_per_second_at_250_C": 18.2, "arrhenius_activation_energy_eV_at_250_C": {"r²SCAN+rVV10": 0.8, "rev-vdW-DF2": 0.75, "optB88-vdW": 1.07, "HSE06-D3(BJ)": 0.95, "ωB97M-V": 0.94}, "log10_rate_constant_per_second": {"r²SCAN+rVV10": [8.7, 10.5, 11.7, 12.6], "rev-vdW-DF2": [9.3, 11.0, 12.1, 12.9], "optB88-vdW": [5.4, 7.9, 9.5, 10.7], "HSE06-D3(BJ)": [6.9, 9.1, 10.5, 11.6], "ωB97M-V": [7.0, 9.1, 10.6, 11.6], "spread": [3.9, 3.1, 2.6, 2.2]}}, "log10_rate_per_site_per_second_if_it_were_the_only_reaction": {"r²SCAN+rVV10": [-19.3, -13.1, -8.8, -5.7], "rev-vdW-DF2": [-17.2, -11.4, -7.4, -4.5], "optB88-vdW": [-18.3, -12.2, -8.0, -5.1], "HSE06-D3(BJ)": [-19.6, -13.0, -8.7, -5.7], "ωB97M-V": [-20.8, -14.1, -9.6, -6.4], "spread": [3.6, 2.7, 2.2, 1.9]}}, {"equation": "C₃H₇Cl₂Si* + H* → C₃H₈ + Cl₂Si*", "vibrations": "estimated", "over_its_transition_state": {"log10_prefactor_per_second_at_250_C": 13.5, "log10_rate_constant_per_second": {"r²SCAN+rVV10": [-25.4, -18.0, -12.9, -9.3], "rev-vdW-DF2": [-23.5, -16.5, -11.7, -8.2], "optB88-vdW": [-25.2, -17.8, -12.8, -9.2], "HSE06-D3(BJ)": [-25.5, -18.0, -13.0, -9.3], "ωB97M-V": [-27.9, -20.0, -14.6, -10.7], "spread": [4.4, 3.5, 2.9, 2.5]}}, "log10_rate_per_site_per_second_if_it_were_the_only_reaction": {"r²SCAN+rVV10": [-25.4, -18.0, -12.9, -9.3], "rev-vdW-DF2": [-23.5, -16.5, -11.7, -8.2], "optB88-vdW": [-25.2, -17.8, -12.8, -9.2], "HSE06-D3(BJ)": [-25.5, -18.0, -13.0, -9.3], "ωB97M-V": [-27.9, -20.0, -14.6, -10.7], "spread": [4.4, 3.5, 2.9, 2.5]}}]}, "notes_on_the_results": {"doubts": ["The layer is crowded, in that its weakest molecule gains 0.6 eV less than a lone one in r²SCAN+rVV10. Any one molecule's loss can relieve that, so a fast loss may only thin the layer."]}, "run_times": ["r²SCAN+rVV10 relaxation, with the learned potential PET-MAD choosing the steps, 3 runs (125 to 141 atoms): 37 to 164 s each on 16 vCPUs (AMD EPYC, Intel Xeon).", "r²SCAN+rVV10 single point, with a search for lower electronic states, 14 runs (125 to 141 atoms): 49 to 222 s each on 16 vCPUs (AMD EPYC, Intel Xeon).", "search for the step's paths with the learned potential PET-MAD and D3(BJ), 2 runs (141 atoms): 2,436 to 3,963 s each on 32 vCPUs (Intel Xeon).", "r²SCAN+rVV10 search for saddles and their ends in the DFT code, with the learned potential PET-MAD choosing the steps, 2 runs (141 atoms): 960 to 1,136 s each on 16 vCPUs (AMD EPYC).", "r²SCAN+rVV10 relaxation of a molecule in the DFT code, with the learned potential PET-MAD choosing the steps, 2 runs (11 to 16 atoms): 25 to 40 s each on 8 vCPUs (Intel Xeon).", "r²SCAN+rVV10 single point of a molecule in the DFT code, with a search for lower electronic states, 2 runs (11 to 16 atoms): 28 to 45 s each on 8 vCPUs (Intel Xeon).", "rev-vdW-DF2 single point of a molecule in the DFT code, with a search for lower electronic states, 2 runs (11 to 16 atoms): 17 to 35 s each on 8 vCPUs (Intel Xeon).", "optB88-vdW single point of a molecule in the DFT code, with a search for lower electronic states, 2 runs (11 to 16 atoms): 17 to 35 s each on 8 vCPUs (Intel Xeon).", "HSE06-D3(BJ) single point of a molecule in the DFT code, with a search for lower electronic states (16 atoms): 39 s on 16 vCPUs (Intel Xeon).", "ωB97M-V single point of a molecule in the DFT code, with a search for lower electronic states (16 atoms): 162 s on 16 vCPUs (Intel Xeon).", "rev-vdW-DF2 single point, with a search for lower electronic states (141 atoms): 96 s on 16 vCPUs (Intel Xeon).", "optB88-vdW single point, with a search for lower electronic states (141 atoms): 225 s on 16 vCPUs (Intel Xeon).", "HSE06-D3(BJ) single point, with a search for lower electronic states (141 atoms): 214 s on 16 vCPUs (Intel Xeon).", "ωB97M-V single point, with a search for lower electronic states (141 atoms): 496 s on 16 vCPUs (AMD EPYC).", "rev-vdW-DF2 single points on 4 structures in the DFT code, with a search for lower electronic states (141 atoms): 129 s on 16 vCPUs (AMD EPYC).", "optB88-vdW single points on 4 structures in the DFT code, with a search for lower electronic states (141 atoms): 162 s on 16 vCPUs (Intel Xeon).", "HSE06-D3(BJ) single points on 4 structures in the DFT code, with a search for lower electronic states (141 atoms): 558 s on 16 vCPUs (AMD EPYC).", "ωB97M-V single points on 4 structures in the DFT code, with a search for lower electronic states (141 atoms): 2,518 s on 16 vCPUs (AMD EPYC).", "HSE06-D3(BJ) single point of a molecule in the DFT code, with a search for lower electronic states (11 atoms): 20 s on 8 vCPUs (Intel Xeon).", "ωB97M-V single point of a molecule in the DFT code, with a search for lower electronic states (11 atoms): 59 s on 8 vCPUs (Intel Xeon).", "rev-vdW-DF2 single points on 3 structures in the DFT code, with a search for lower electronic states (141 atoms): 101 s on 16 vCPUs (AMD EPYC).", "optB88-vdW single points on 3 structures in the DFT code, with a search for lower electronic states (141 atoms): 93 s on 16 vCPUs (AMD EPYC).", "HSE06-D3(BJ) single points on 3 structures in the DFT code, with a search for lower electronic states (141 atoms): 986 s on 16 vCPUs (Intel Xeon).", "ωB97M-V single points on 3 structures in the DFT code, with a search for lower electronic states (141 atoms): 4,959 s on 16 vCPUs (Intel Xeon).", "r²SCAN+rVV10 force constants by finite differences in the DFT code, 11 runs (125 to 141 atoms): 330 to 1,161 s each on 16 vCPUs (AMD EPYC, Intel Xeon).", "r²SCAN+rVV10 force constants by finite differences in the DFT code (16 atoms): 1,233 s on 8 vCPUs (Intel Xeon)."]}